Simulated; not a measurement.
{"step": "Si3H8* → SiH3SiH2SiH2* + H*", "covered_by": "Me-amd*, 3 in the cell, or 1.9 a nm²", "abbreviations": {"Me-amd": "N,N'-dimethylacetamidinate, C4H9N2"}, "face": "NiSi(111)", "about": "Part of a network of reactions for the thermal atomic layer deposition of NiSi on itself. The slab was cut from the crystal at rev-vdW-DF2's lattice (a = 5.156, b = 3.364, c = 5.600 Å), and is 8.2 Å thick, with its lowest 57% of atoms held and Ni and Si outermost. In rev-vdW-DF2 it had the lowest surface energy, by only 1 to 3%, of 39 endings of 9 low-index faces that aren't polar, each in its smallest cell, at chemical potentials midway between those of the film's equilibria with its two neighbouring solids. In rev-vdW-DF2's tests of this slab with Cl, CO and an adatom, a finer k-mesh than the energies' moved an energy of adsorption by up to 0.01 eV (0.8%), a wider cell (where the site was the same) by 0.009 eV (0.7%), and more held layers by 0.03 eV (2.3%), where the percentages are of those energies' mean size.", "method": "Plane-wave PAW DFT in our DFT code. rev-vdW-DF2 made the structures and vibrations, from starts that learned potentials proposed, and r²SCAN+rVV10, optB88-vdW and RPBE are single points on those structures. optB88-vdW is close kin to rev-vdW-DF2, so their agreement shows little. RPBE has no dispersion, so it binds large fragments too weakly, to the slab and to each other. A star marks what is adsorbed. Energies are electronic, with no zero-point energy unless they say so. PET-MAD ran with D3 dispersion. The slab is Ni56Si64, with its lowest 68 atoms held, in a cell of 1.54 nm² by 27.5 Å, with a dipole correction. Its k-mesh is 2×2 shifted for structures and 3×3 shifted for energies, which are extrapolated from a Gaussian smearing of 0.2 eV. Each energy had a search for lower electronic states. rev-vdW-DF2's also tested for a magnet, and the other methods have spin only where it found one. In a bond or a structure the slab's atoms are marked (s) and the layer's (l), and z is from the slab's highest atom under the layer alone. Atoms count as bonded within 1.22 times the sum of their covalent radii plus 0.1 Å, and hollows of different stacking aren't told apart. Wavenumbers are with the slab held still, so by the reduced mass the stretch of a bond to one of its atoms is too low, by up to about half where that atom is much the lighter. The layer is held still too, so the stretch of a heavy atom's bond to one of its light atoms can be several times too low. The layer's copies are spectators, and whatever the equation names is added to them. Every structure has that same count, which stay whole on the slab but are arranged anew, and its energy is taken against the layer alone, as its own search arranged it, which needn't be the lowest way. What is added can squeeze the spectators into the rest of a small cell, which can cost more than on a wide face at this coverage. Only a metal atom that is added, bare or in a complex, may bond to spectators, and not if one of its ligands is their like. Any other bond to one counts as another species, and so as another step. Whether such a layer would form, or last at a process's temperature, isn't tested here. Each reactant and product is at its lowest found, in a cell of its own with the whole layer. But Si3H8* was sought by landing the free molecule, so a lower form may lie behind a barrier. A path may pass through such a form, and the values still count from the given one.", "the_layer_alone_in_rev-vdW-DF2": {"copies_by_their_bonds": {"C to 1 Si; N to 1 Si (×2)": 2, "N to 1 Si (×2)": 1}}, "search": "The learned potential PET-MAD began 18 scans and 40 guesses with the bonds half made, tried tops in 80 further arrangements of the spectators, and refined the lowest. DFT tried 2 of its lowest paths, and a lower one may exist. Moves between sites, of the spectators too, are taken to be faster than the step.", "known_errors": ["Against 15 barriers of small molecules on Ru, Rh, Ir and NiAl, derived from measurements (three are those of functionals that match molecular beams, one of them RPBE), the mean absolute error was 0.41 eV (46% of the mean size) in rev-vdW-DF2, 0.50 (55%) in r²SCAN+rVV10, 0.35 (39%) in optB88-vdW and 0.16 (18%) in RPBE. On average rev-vdW-DF2 put the 7 from the gas 0.56 eV (77%) too low, the 5 splittings on the surface 0.29 eV (31%) too low and the 3 recombinations 0.28 eV (22%) too high. In rev-vdW-DF2, 29 differences between them of over 0.2 eV (0.87 on average) were 58% off, and 86% had the right sign. So rev-vdW-DF2 missed our pass mark (0.2 eV and 25%, with differences under 50% off and 85% right in sign). RPBE met it. Trends between faces are barely tested. No measured case had a halogen, a precursor or a large ligand, or was on Mo or a silicide.", "That check is of clean faces. Among spectators only two values were checked, water's binding among O on Ru and CO's barrier to burning among O on Rh (with 0.44 of a layer, against the measured 0.5), and the mean absolute error was 0.18 eV (20% of the mean size) in rev-vdW-DF2, 0.33 (37%) in r²SCAN+rVV10, 0.18 (21%) in optB88-vdW and 0.27 (30%) in RPBE. These are too few for a pass.", "A lower arrangement may exist. A fragment that is no step's reactant has seldom had such a start.", "Of 161 random states and tops on covered faces, a search twice as long from another seed found one lower by over 0.1 eV for 29 (18%), by 1.12 eV at most, and only a higher one for 25. It found one for 1 of the 2 that had none.", "In 14 random cases with no spin in the narrower cells, VASP's r²SCAN+rVV10 gave the saddles' heights over their two ends within 0.008 eV of this program's on average (1.0% of their mean size), and 0.04 eV at worst."], "outcome": "The top is a saddle that was converged on DFT's forces, with a negative curvature along its mode. DFT relaxations from its two sides gave the structures before and after it. Those could stop at 0.05 eV/Å, so either may be a shelf and no true minimum. The saddle's mode hardly changes the reacting Si–H distance, so it's mainly another motion, such as a turn, a slide or an approach to the slab.", "top_above_the_reactants_eV": {"covered": {"rev-vdW-DF2": 0.31, "r²SCAN+rVV10": 0.27, "optB88-vdW": 0.37, "RPBE": 0.33, "range": "0.10 eV, 31% of their mean size (0.10 eV without RPBE)"}, "clean": {"rev-vdW-DF2": -0.02, "r²SCAN+rVV10": -0.21, "optB88-vdW": 0.15, "RPBE": 0.1}}, "top_above_the_free_molecule_eV": {"covered": {"rev-vdW-DF2": -0.18, "r²SCAN+rVV10": -0.07, "optB88-vdW": -0.31, "RPBE": 0.62, "range": "0.93 eV, 315% of their mean size (0.24 eV without RPBE)", "signs": "differ, but only by RPBE's"}, "clean": {"rev-vdW-DF2": -0.62, "r²SCAN+rVV10": -0.84, "optB88-vdW": -0.52, "RPBE": 0.38}}, "rise_of_the_top_from_the_clean_face_eV": {"rev-vdW-DF2": 0.44, "r²SCAN+rVV10": 0.77, "optB88-vdW": 0.21, "RPBE": 0.25, "range": "0.56 eV, 134% of their mean size (0.56 eV without RPBE)", "signs": "agree"}, "rates": {"about": "By transition-state theory, at kT/h over the highest in free energy of the top and the two sides, with no tunnelling, diffusion or count of equivalent paths. Where two fragments meet, a constant is per site, and is to be multiplied by both coverages. The adsorbate's atoms vibrate harmonically on a rigid slab, with imaginary modes and those under 50 cm⁻¹ raised to that, which understates the entropy of what is loosely bound. They leave out the layer's own vibrations and the entropy of its arrangements. The products apart have no energy here, so no rise to them is counted.", "°C": [200, 300, 400], "forward": {"rev-vdW-DF2_zero_point_change_to_the_top_eV": -0.01, "rev-vdW-DF2_prefactor_over_the_top_at_300_°C_per_s": "6.0e+11", "log10_rate_constant_per_s": {"rev-vdW-DF2": [8.6, 9.1, 9.5], "r²SCAN+rVV10": [9.0, 9.5, 9.8], "optB88-vdW": [8.0, 8.6, 9.1], "RPBE": [8.4, 9.0, 9.4], "range": [1.0, 0.9, 0.7], "range_without_RPBE": [1.0, 0.9, 0.7]}}, "from_the_gas": {"about": "Of an ideal gas that is trapped at every collision, and then either leaves or takes this step, on 15 sites a nm². It assumes a free way to where the path begins, which may be a ready hole in the layer, so the real chance may be orders of magnitude lower.", "collisions_per_site_and_s_at_10_Pa": [8400.0, 7600.0, 7000.0], "log10_chance_per_collision_if_the_way_in_is_free": {"rev-vdW-DF2": [-3.6, -3.8, -3.9], "r²SCAN+rVV10": [-4.7, -4.7, -4.7], "optB88-vdW": [-2.2, -2.6, -2.9], "RPBE": [-12.1, -10.8, -9.9], "range": [9.9, 8.2, 7.0], "range_without_RPBE": [2.5, 2.1, 1.8]}}}, "in_rev-vdW-DF2": {"apart": {"Si3H8*": "no bond to the slab", "H*": "H to 1 Si"}, "along_the_path": {"before": {"eV_against_the_top_on_the_structures_mesh": -0.12, "parting_Si1–H4_Å": 1.49, "bonded": "it lies clear of the slab"}, "top": {"eV_against_the_top_on_the_structures_mesh": 0.0, "parting_Si1–H4_Å": 1.53, "bonded": "no bond to the slab"}, "after": {"eV_against_the_top_on_the_structures_mesh": -0.67, "parting_Si1–H4_Å": 3.3, "bonded": "Si to 1 Ni and 1 Si; H to 1 Ni and 1 Si"}}, "at_the_top": {"bonds_to_the_slab_Å": "none, and the nearest contact is 1.85 Å", "own_bonds_Å": {"Si1–H2": 1.49, "Si1–H3": 1.51, "Si1–H4": 1.53, "Si1–Si5": 2.36, "Si5–H6": 1.5, "Si5–H7": 1.51, "Si5–Si8": 2.35, "Si8–H9": 1.51, "Si8–H10": 1.49, "Si8–H11": 1.49}, "bader_charge_e": -0.13, "bader_charges_e": {"Si1": 1.92, "Si5": 1.2, "Si8": 1.93}, "work_function_eV": {"the_layer_alone": 3.22, "with_it": 2.97}, "wavenumbers_cm-1": "41i 49 61 77 83 92 141 160 321 339 363 452 466 484 512 597 672 684 776 851 866 885 901 916 924 1811 2032 2076 2086 2092 2140 2160 2186", "to_the_nearest_spectators_Å": ["Si1–H(l) 3.11", "Si8–H(l) 3.20", "Si8–H(l) 3.35"], "structure_Å": "Si1 0.00 0.00 2.78; H2 -0.85 1.17 2.39; H3 -0.87 -0.90 3.63; H4 0.49 -0.89 1.64; Si5 1.79 0.71 4.15; H6 1.56 2.14 4.56; H7 1.69 -0.09 5.42; Si8 4.05 0.54 3.51; H9 4.84 0.55 4.80; H10 4.38 -0.73 2.81; H11 4.54 1.69 2.70; H(l) 1.76 -2.56 2.75; H(l) 3.05 3.57 3.26; H(l) 7.10 -0.71 4.11"}}, "notes": ["SiH3SiH2SiH2* has no energy on this layer, as no state was found in which both stay whole, with no bond between them that would count as another species.", "Some of the clean face's values are from a cell of another width.", "The two faces' tops are bound in unlike ways, so their difference includes a change of path.", "Where a top lies below the reactants or the products, the barrier is only the rise to the higher of those.", "In RPBE the reactant lies above the free molecule at this structure, so barriers and rates from that state mean little there."], "doubts": ["Some of these results are doubtful; see the notes after them."], "notes_on_the_results": {"doubts": ["In rev-vdW-DF2 2 of 6 starts of Si3H8* didn't stay as they were. The lowest of those became SiH3SiHSiH3* + H*, 0.79 eV below the given state, which may be short-lived.", "On PET-MAD 12 of 112 starts of Si3H8* broke up, so it may split where it reaches the slab, as most of those starts put it in a ready hole in the layer. Its state is only the lowest that stayed whole.", "In rev-vdW-DF2 3 of 5 starts of Si3H8* on the clean face didn't stay as they were. The lowest of those became SiH3SiH2SiH2* + H*, 0.87 eV below the given state, which may be short-lived."]}, "run_times": ["a search for a fragment's layers with the learned potential PET-MAD (240 atoms): 5,788 s on 16 vCPUs (AMD EPYC).", "anneals by molecular dynamics, and relaxations with a learned potential, and not DFT (165 atoms): 123 s on one shared H100.", "relaxations with a learned potential, and not DFT (165 atoms): 2 s on one shared H100.", "rev-vdW-DF2 relaxation of a slab in our DFT code, 5 runs (165 atoms): 231 to 814 s each on 16 vCPUs (AMD EPYC, Intel Xeon).", "rev-vdW-DF2 single point on a slab in our DFT code, with a search for lower electronic states, 3 runs (165 to 176 atoms): 83 to 925 s each on 16 vCPUs (AMD EPYC, Intel Xeon).", "a search for a fragment's poses with the learned potential PET-MAD (131 atoms): 1,126 s on 16 vCPUs (AMD EPYC).", "a search for a step's saddles with the learned potential PET-MAD, 2 runs (131 to 176 atoms): 1,390 to 4,590 s each on 16 vCPUs (Intel Xeon).", "a search for a fragment's poses among spectators with the learned potential PET-MAD (176 atoms): 4,148 s on 16 vCPUs (Intel Xeon).", "rev-vdW-DF2 search for a saddle and its ends in our DFT code, with the learned potential PET-MAD choosing the steps (176 atoms): 1,911 s on 16 vCPUs (AMD EPYC).", "r²SCAN+rVV10 single point on a slab in our DFT code, with a search for lower electronic states, 2 runs (165 to 176 atoms): 395 to 490 s each on 16 vCPUs (AMD EPYC, Intel Xeon).", "optB88-vdW single point on a slab in our DFT code, with a search for lower electronic states, 2 runs (165 to 176 atoms): 103 to 149 s each on 16 vCPUs (AMD EPYC).", "RPBE single point on a slab in our DFT code, with a search for lower electronic states, 2 runs (165 to 176 atoms): 126 to 174 s each on 16 vCPUs (AMD EPYC, Intel Xeon).", "rev-vdW-DF2 force constants of an adsorbate by finite differences in our DFT code, 2 runs (176 atoms): 798 to 821 s each on 16 vCPUs (AMD EPYC)."]}